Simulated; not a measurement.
{"formula": "Ba4Mn2PtO10", "space_group": "Cmce", "property": "a calculation that gave no result", "of": {"calculation": "magnetocrystalline anisotropy", "settings": {"functional": "r2SCAN", "self-consistent": false}}, "method": {"name": "magnetocrystalline anisotropy, for the crystal as relaxed in r²SCAN+U (U = 1.7 eV on Mn)", "program": "dft"}, "notes": ["The remaining notes are on the crystal's structure and ground state.", "In our tests on oxides, the gap in r²SCAN with a U missed measured ones by 0.5 eV on average, and was about as often too wide as too narrow.", "With spin–orbit coupling a gap in r²SCAN+U is usually too narrow, so it needn't be nearer the real one than the gap without.", "r²SCAN+U can choose the wrong magnetic order, or give one to a crystal that really has none."], "caution": "The crystal's structure or ground state is in some doubt; see the notes after the results.", "structure": {"cell": {"a": 5.689, "b": 13.194, "c": 13.088}, "sites": [["Ba", "8f", 0, 0.0326, 0.3575], ["Ba", "8f", 0, 0.239, 0.1141], ["Mn", "8f", 0, 0.1313, 0.844], ["Pt", "4a", 0, 0, 0], ["O", "8e", 0.25, 0.3782, 0.25], ["O", "8f", 0, 0.0301, 0.1516], ["O", "8f", 0, 0.2322, 0.3468], ["O", "16g", 0.2216, 0.1111, 0.9567]], "relaxed_in": "r²SCAN+U (U = 1.7 eV on Mn)", "starting_structure": "a guess, made by putting other elements into another crystal's structure, and relaxing or resizing it with learned potentials"}, "ground_state": {"method": "r²SCAN+U", "program": "dft", "energy_above_hull_meV_per_atom": 0, "magnetic_order": "antiferromagnetic"}, "notes_on_the_results": {"notes": ["The anisotropy is not settled, since the spins' response to spin–orbit coupling comes out unstable. An unstable response may be the method's fault, or the calculated collinear order may be no minimum.", "The remaining notes are on the crystal's structure and ground state.", "The ground state's band edges weren't searched for again with spin–orbit coupling, so its gap with that may be too wide."]}, "run_times": {"this_calculation": ["r²SCAN single point with force-theorem magnetic anisotropy, stopped by an error, 3 runs (34 atoms, 24 k-points, spin-polarised): 1.9 to 4.9 min each on 16 vCPUs, summing to 9.5 min."]}}